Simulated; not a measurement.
{"formula": "NbIrSn", "space_group": "F-43m", "property": "effective masses", "method": {"name": "r²SCAN without spin–orbit coupling or phonons, as the bare bands' conductivity masses, averaged over each edge's carriers at 300 K", "program": "The DFT code and BoltzTraP2 26.3.1", "known_error": "In our tests against HSE06 with spin–orbit coupling, r²SCAN's mean masses were 8% off for the electrons of 12 semiconductors and 13% off for the holes of nine, which were mostly too light."}, "notes": ["The distance to the next band is the least at one k-point, among the states within 0.1 eV of the edge.", "Spin–orbit coupling on its heavy atoms can change the masses markedly.", "Spin–orbit coupling splits a degenerate valence top, and in our tests on nine cubic crystals made the holes' density-of-states mass 1.8 times lighter.", "The remaining notes are on the crystal's structure and ground state.", "In an intermetallic compound, boride, carbide or silicide of a transition metal, the gap in r²SCAN can be too wide as well as too narrow."], "values": {"electron_mass_mₑ": 0.28, "electron_density_of_states_mass_mₑ": 0.64, "effective_density_of_conduction_states_at_300_K_per_cm3": 1.3e+19, "conduction_bottom_at": "X", "distance_to_the_next_conduction_band_eV": 0.93, "hole_mass_mₑ": 0.7, "hole_density_of_states_mass_mₑ": 3.7, "effective_density_of_valence_states_at_300_K_per_cm3": 1.8e+20, "valence_top_at": "L", "distance_to_the_next_valence_band_eV": 0.0}, "structure": {"cell": {"a": 6.202}, "sites": [["Nb", "4a", 0, 0, 0], ["Ir", "4c", 0.25, 0.25, 0.25], ["Sn", "4b", 0.5, 0.5, 0.5]], "relaxed_in": "r²SCAN", "starting_structure": "a calculated one from the Alexandria database"}, "ground_state": {"method": "r²SCAN", "program": "dft", "energy_above_hull_meV_per_atom": 0, "magnetic_order": "none"}, "notes_on_the_results": {"notes": ["Two bands meet at the valence top."]}, "run_times": {"this_property": ["r²SCAN single point with band energies, 6 runs (3 atoms, 7×7×7 k-mesh): from 5 s (bands at 45 k-points) to 12 s (bands at 320 k-points) on 4 vCPUs (AMD EPYC), summing to 54 s.", "BoltzTraP2, band interpolation and Boltzmann transport (3 atoms, 4 bands, 688 irreducible k-points): 44 s on 4 vCPUs (AMD EPYC).", "Together these used 6.5 vCPU-minutes."]}}